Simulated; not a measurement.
{"formula": "La2PbSb", "space_group": "Cmcm", "property": "plasma frequency and Fermi velocity", "method": {"name": "r²SCAN+rVV10", "program": "The DFT code and BoltzTraP2 26.3.1", "known_error": "In our tests on 28 metals, its plasma frequencies missed the measured ones by 13% in the median and were mostly too high, most of all in the magnets Fe and FeSn, at 1.7 and 2.6 times the measured."}, "notes": ["BoltzTraP2 interpolated the bands from 930 irreducible k-points. The sums over the Fermi surface are at 300 K, without spin–orbit coupling. The plasma frequency is Drude's, unscreened. All electrons are taken to have one mean free path λ, which isn't calculated. Correlations that make electrons heavier are left out."], "values": {"plasma_frequency_eV": 2.17, "rms_fermi_velocity_1e5_m_per_s": 3.33, "resistivity_times_mean_free_path_1e-16_ohm_m2": 39.5, "lowest_plasma_frequency_eV": 1.72, "highest_plasma_frequency_eV": 2.81, "resistivity_times_mean_free_path_along_best_axis_1e-16_ohm_m2": 24.3, "resistivity_times_mean_free_path_along_worst_axis_1e-16_ohm_m2": 60.9}, "structure": {"cell": {"a": 4.716, "b": 25.314, "c": 4.573}, "sites": [["La", "4c", 0, 0.0636, 0.25], ["La", "4c", 0, 0.3142, 0.25], ["Pb", "4c", 0, 0.4538, 0.25], ["Sb", "4c", 0, 0.1877, 0.25]], "relaxed_in": "r²SCAN+rVV10", "starting_structure": "a calculated one from the Alexandria database"}, "ground_state": {"method": "r²SCAN+rVV10", "program": "dft", "energy_above_hull_meV_per_atom": 3, "magnetic_order": "none"}, "notes_on_the_results": {"notes": ["The plasma frequency is 2.81 eV along c, 1.82 along b and 1.72 along a, with a root mean square of 2.17. On their own k-mesh, these sums have 0.56 states per eV and atom at the Fermi level.", "The resistivity times λ is 24.3 × 10⁻¹⁶ Ω m² along c, 54.4 along a and 60.9 along b, with a harmonic mean of 39.5."]}, "run_times": {"this_property": ["r²SCAN+rVV10 single point with band energies, 7 runs (8 atoms, 243 k-points): from 8 s (bands at 65 k-points) to 36 s (bands at 930 k-points) on 16 vCPUs (Intel Xeon), summing to 2.5 min.", "BoltzTraP2, band interpolation and Boltzmann transport, 4 runs (8 atoms): from 2 s (4 bands, 65 irreducible k-points) to 5 s (5 bands, 930 irreducible k-points) on 4 vCPUs (Intel Xeon), summing to 12 s.", "Together these used 41 vCPU-minutes."]}}